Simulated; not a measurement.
{"formula": "CuN2F2", "space_group": "C2/m", "property": "dielectric response", "method": {"name": "r²SCAN+rVV10 finite displacements for the vibrations and the Born charges, by forces and Berry phases, and HSE06 perturbation theory for the electronic permittivity, at 0 K, in its magnetic order and averaged over that order's domains", "program": "dft", "known_error": "In our tests of this method on magnetic insulators in which HSE06 gave a value, most of them with a U, the electronic permittivity was typically 5% from the measured one (12 crystals, whose mean errors reached 10%), and the static one typically 7% (15, many measured at room temperature, whose mean errors reached 21%), but no tested crystal was made of layers or chains."}, "notes": ["Perturbation theory here doesn't take r²SCAN with spin, so the electronic permittivity is HSE06's, on the same structure.", "The indices and the reflectance, at normal incidence, hold well below the gap and above the vibrations, and the polarisability is by Clausius and Mossotti's relation. A single permittivity is a mean over directions, and the single index and the reflectance follow from the mean electronic permittivity. The principal indices are listed lowest first, and the birefringence is their spread.", "Tensors have x along a and y in the plane of a and b, and a Born tensor is that of the atom at its site's listed position, with a row for each direction of the field.", "The listed frequencies are harmonic, at Γ and transverse, with each degenerate set given once. Stability away from Γ wasn't calculated.", "The remaining notes are on the crystal's structure and ground state.", "Without a U, the gap in r²SCAN+rVV10 of a compound with moments on an open d shell can be several times too narrow.", "r²SCAN+rVV10 can choose the wrong magnetic order, or give one to a crystal that really has none."], "values": {"static_permittivity": 3.4, "electronic_permittivity": 2.11, "ionic_permittivity": 1.29, "refractive_index": 1.45, "principal_refractive_indices": [1.422, 1.436, 1.502], "birefringence": 0.08, "reflectance_below_the_gap": 0.034, "electronic_polarisability_Å3_per_formula_unit": 4.43, "static_permittivity_tensor": [[3.98, 0, -0.61], [0, 3.64, 0], [-0.61, 0, 2.59]], "electronic_permittivity_tensor": [[2.05, 0, -0.02], [0, 2.26, 0], [-0.02, 0, 2.03]], "born_charges_e": [{"site": "Cu", "mean": 2.0, "tensor": [[1.86, 0, 0.03], [0, 2.81, 0], [0.12, 0, 1.32]]}, {"site": "N", "mean": 0.0, "tensor": [[0.01, 0, 0.02], [0, 0, 0], [0.01, 0, -0.01]]}, {"site": "F", "mean": -1.0, "tensor": [[-0.94, 0, -0.03], [0, -1.41, 0], [-0.07, 0, -0.65]]}], "infrared_active_frequencies_cm-1": [51, 69, 92, 204, 416, 459], "permittivity_that_each_adds": [0.0, 0.02, 0.04, 0.64, 0.46, 0.12], "other_optical_frequencies_cm-1": [124, 126, 208, 285, 436, 2414], "highest_polar_longitudinal_frequency_cm-1": 528}, "structure": {"cell": {"a": 6.167, "b": 2.944, "c": 7.69, "beta": 101.22}, "sites": [["Cu", "2a", 0, 0, 0], ["N", "4i", 0.0214, 0, 0.4343], ["F", "4i", 0.3351, 0, 0.8794]], "relaxed_in": "r²SCAN+rVV10", "starting_structure": "a calculated one from the Alexandria database"}, "ground_state": {"method": "r²SCAN+rVV10", "program": "dft", "energy_above_hull_meV_per_atom": 73, "magnetic_order": "antiferromagnetic"}, "notes_on_the_results": {"notes": ["Light that passes straight through the layers has indices of 1.433 and 1.502, which differ by 0.069.", "For a field straight across the layers the static permittivity is 2.59. Of the 1.29 that the ions add to the mean permittivity, 0.64 comes from the vibration at 204 cm⁻¹ (kinetic energy 66% F and 33% Cu), 0.46 from that at 416 cm⁻¹ (63% F and 37% Cu) and 0.12 from that at 459 cm⁻¹ (63% F and 36% Cu). The polar vibrations' mean frequency, weighted by what each adds and taken over inverse squares, is 256 cm⁻¹. That leaves out those under 204 cm⁻¹, which together add only 0.06.", "The lowest optical vibration's kinetic energy is 78% N and 14% Cu, and the highest one's 100% N.", "The structure's symmetry forbids piezoelectricity.", "For comparison, the crystal was relaxed again and calculated wholly in PBEsol, with a U of 7 eV on Cu, without dispersion forces. Its volume there is 51.3% larger, and its space group is P-1. Its gap on the k-mesh is then 3.45 eV. That gives a mean electronic permittivity of 1.80 and no firm static one, with the lowest vibration at 9i cm⁻¹. That relaxation, and any run in PBEsol with phonons or Berry phases, count in this record's times, but not in its values."]}, "run_times": {"this_property": ["r²SCAN+rVV10 finite-difference Γ-point phonons with their ground state (20 atoms, 64 k-points, spin-polarised): 14 min on 16 vCPUs (Intel Xeon).", "r²SCAN+rVV10 single point with Berry-phase polarisation, 31 runs (20 atoms, 108 k-points, spin-polarised): 14 to 82 s each on 16 vCPUs (Intel Xeon), summing to 25 min.", "HSE06 single point (20 atoms, 20 k-points, spin-polarised): 39 s on 16 vCPUs (Intel Xeon).", "HSE06 DFPT permittivity and Born charges with their ground state (20 atoms, 20 k-points, further k-points of its own for the field's response, spin-polarised): 7.2 min on 32 vCPUs (Intel Xeon).", "PBEsol+U single point, 4 runs (20 atoms, spin-polarised): from 12 s (16 k-points, light settings) to 23 s (36 k-points) on 4 vCPUs (Intel Xeon), summing to 70 s.", "PBEsol+U search for the lowest filling of the orbitals, 2 runs (20 atoms, 10 k-points, spin-polarised, light settings): 13 to 46 s each on 4 vCPUs (Intel Xeon).", "PBEsol+U relaxation, 3 runs (20 atoms, spin-polarised): from 16 s (24 k-points, 2 steps) to 3.4 min (36 k-points, 25 steps) on 16 vCPUs (Intel Xeon), summing to 5.4 min.", "PBEsol+U single point with band energies, 2 runs (20 atoms, 108 k-points, spin-polarised): 38 s (bands at 104 k-points) and 38 s (bands at 90 k-points) on 16 vCPUs (Intel Xeon).", "PBEsol+U DFPT Γ-point phonons, permittivity and Born charges with their ground state (20 atoms, 24 k-points, further k-points of its own for the field's response, spin-polarised): 1.7 min on 16 vCPUs (Intel Xeon).", "Together these used 17 vCPU-hours."]}}